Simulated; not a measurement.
{"formula": "C8H6MoO3", "space_group": "P2_1/c", "property": "band gap", "method": {"name": "HSE06, without phonons or spin–orbit coupling, but for the values that name the coupling", "program": "dft", "known_error": "In our tests on crystals of molecules or rare-gas atoms, HSE06's gap was 2 to 4.6 eV narrower than our G₀W₀'s and 3.8 narrower than one measured band gap, though 0.3 above one edge of absorption."}, "notes": ["Coordinates of k are in the reciprocal axes of the conventional cell."], "values": {"band_gap_eV": 4.47, "gap_type": "indirect, but nearly direct", "valence_top_at": "zone-boundary point k = (0.5, 0, 0)", "conduction_bottom_at": "Γ", "least_direct_gap_eV": 4.48, "least_direct_gap_at": "Γ", "band_gap_with_spin_orbit_eV": 4.47}, "structure": {"cell": {"a": 10.948, "b": 7.496, "c": 11.315, "beta": 118.12}, "sites": [["Mo", "4e", 0.2363, 0.006, 0.2329], ["H", "4e", 0.1723, 0.6071, 0.1714], ["H", "4e", 0.1967, 0.6977, 0.4842], ["H", "4e", 0.2293, 0.008, 0.3808], ["H", "4e", 0.3885, 0.6837, 0.4103], ["H", "4e", 0.4288, 0.4992, 0.609], ["H", "4e", 0.4522, 0.0736, 0.6279], ["C", "4e", 0.0509, 0.5136, 0.7189], ["C", "4e", 0.1429, 0.1951, 0.0976], ["C", "4e", 0.2546, 0.6997, 0.1891], ["C", "4e", 0.2669, 0.6962, 0.5905], ["C", "4e", 0.3114, 0.2192, 0.3432], ["C", "4e", 0.3687, 0.7592, 0.8155], ["C", "4e", 0.3898, 0.591, 0.6563], ["C", "4e", 0.4527, 0.6307, 0.7954], ["O", "4e", 0.0563, 0.0288, 0.7859], ["O", "4e", 0.0897, 0.1914, 0.5216], ["O", "4e", 0.3573, 0.1574, 0.9112]], "relaxed_in": "r²SCAN+rVV10", "starting_structure": "a measured one from the Crystallography Open Database"}, "ground_state": {"method": "r²SCAN+rVV10", "program": "dft", "energy_above_hull_meV_per_atom": 342, "band_gap_eV": 3.67, "magnetic_order": "none"}, "notes_on_the_results": {"notes": ["Spin–orbit coupling doesn't change the gap in r²SCAN on this structure, and so is taken not to change HSE06's.", "The remaining notes are on the crystal's structure and ground state.", "Its volume ends 6% smaller than in the measured structure from which it began. The calculation leaves out thermal and zero-point expansion."]}, "run_times": {"this_property": ["HSE06 single point with band energies (72 atoms, 9 k-points, bands at 7 k-points): 65 s on 32 vCPUs (Intel Xeon).", "r²SCAN single point, 2 runs (72 atoms): 15 s (18 k-points) and 25 s (48 k-points) on 16 vCPUs (Intel Xeon).", "r²SCAN single point with band energies, 2 runs (72 atoms, 18 k-points): 26 s (bands at 11 k-points) and 52 s (bands at 60 k-points) on 16 vCPUs (Intel Xeon).", "r²SCAN+SOC single point with band energies (72 atoms, 18 k-points, with a search for the band edges over many further k-points): 96 s on 16 vCPUs (Intel Xeon).", "Together these used 92 vCPU-minutes.", "Of these, the runs added for a study of the band edges with spin–orbit coupling (methods run: r²SCAN, r²SCAN+SOC) used 57 vCPU-minutes.", "A calculation may also rest on runs that weren't added for it."]}}